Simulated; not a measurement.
{"material": "amorphous Ta₇₈Hf₁₇Si₅ oxide", "nominal_atomic_percent": {"Hf": 5.01, "O": 70.5, "Si": 1.47, "Ta": 23.01}, "how_its_cells_were_made": "The learned potential PET-MAD-S 1.6 cooled 6 melts of about 100 atoms (starting temperature 4100 to 4500 K) at 91 to 99 K/ps, with its pressure corrected to DFT's, to 45% of their starting temperature, and then to 300 K in a few ps. VASP, in r²SCAN+rVV10 without spin, then relaxed each glass's atoms and volume at 0 K. Springs kept the hot anions from pairing. So fast a quench leaves more disorder than a real glass has, and the composition may really crystallise or unmix.", "cell": "Number 4 of 6. One cell's values scatter about the glass's.", "atoms_in_the_cell": {"Hf": 5, "O": 69, "Si": 2, "Ta": 22}, "structure": {"method": "A learned potential's quench, last relaxed in r²SCAN+rVV10 by our DFT code.", "cubic_cell_side_angstrom": 10.834, "positions_angstrom": {"Hf": [[4.23, 9.51, 7.72], [8.61, 0.09, 5.23], [0.71, 4.63, 1.78], [4.32, 9.69, 4.56], [6.12, 7.92, 9.93]], "O": [[0.0, 7.91, 6.96], [2.4, 10.06, 3.69], [9.96, 4.26, 2.96], [3.24, 4.0, 1.36], [9.72, 1.66, 4.42], [10.14, 5.75, 8.36], [1.33, 1.52, 5.55], [6.01, 6.02, 6.77], [7.68, 2.5, 2.66], [5.46, 0.35, 7.45], [10.12, 6.52, 4.69], [6.04, 3.52, 6.78], [6.5, 9.42, 0.28], [5.19, 5.06, 3.03], [6.3, 9.53, 5.41], [9.89, 2.95, 9.05], [6.06, 3.15, 0.3], [4.62, 3.64, 9.27], [9.56, 1.2, 0.18], [8.15, 7.57, 9.9], [10.68, 10.29, 5.07], [0.12, 0.56, 2.31], [3.1, 10.5, 6.29], [1.27, 0.4, 0.0], [8.36, 6.62, 6.64], [1.84, 5.49, 9.3], [6.23, 6.88, 4.59], [4.08, 0.82, 0.33], [7.15, 7.86, 2.5], [1.19, 5.77, 6.69], [1.79, 7.69, 4.87], [7.95, 10.67, 3.34], [3.84, 5.79, 4.9], [0.67, 2.79, 1.08], [5.2, 6.26, 9.3], [5.5, 10.17, 2.91], [8.57, 3.84, 0.53], [4.7, 0.88, 4.66], [7.59, 4.79, 9.0], [2.61, 2.73, 10.01], [9.14, 9.97, 9.25], [2.44, 9.05, 1.09], [1.86, 4.43, 3.55], [0.01, 8.08, 9.85], [4.22, 8.18, 6.07], [6.17, 8.45, 7.88], [10.6, 5.37, 0.16], [4.53, 3.33, 4.87], [7.59, 1.62, 9.49], [3.97, 7.99, 3.22], [1.36, 3.02, 7.64], [0.3, 0.68, 8.1], [2.76, 10.73, 8.69], [9.5, 3.98, 5.81], [3.63, 2.25, 7.25], [3.71, 5.14, 7.36], [2.38, 1.9, 3.25], [2.53, 7.78, 7.94], [0.19, 8.55, 3.14], [4.29, 9.09, 9.74], [7.33, 4.43, 4.5], [5.31, 7.02, 0.84], [8.68, 8.8, 5.47], [6.87, 0.67, 1.33], [9.18, 9.16, 0.91], [4.84, 2.25, 2.34], [7.0, 1.59, 5.02], [1.69, 6.48, 1.95], [8.57, 0.79, 7.1]], "Si": [[0.21, 1.28, 0.85], [9.32, 8.65, 10.18]], "Ta": [[2.94, 10.32, 10.58], [5.85, 4.86, 8.37], [9.95, 5.66, 6.37], [7.54, 9.55, 1.79], [5.45, 6.9, 2.64], [10.64, 8.33, 5.08], [9.32, 0.97, 8.77], [2.67, 3.96, 8.52], [1.96, 8.11, 2.68], [1.11, 0.6, 3.9], [9.38, 4.54, 9.81], [7.67, 2.17, 0.45], [6.19, 1.14, 3.2], [2.89, 6.66, 6.19], [0.88, 7.0, 8.55], [5.25, 1.78, 6.31], [3.4, 3.5, 3.28], [6.91, 7.87, 6.14], [8.84, 3.28, 4.02], [4.2, 2.76, 0.28], [5.69, 4.93, 5.16], [1.92, 1.15, 7.25]]}}, "density": {"method": "The volume that VASP's r²SCAN+rVV10 gave after the learned potential's quench.", "known_error": "It was 4% from the measured density (root mean square) in 45 oxide glasses and dense films.", "g_per_cm3": 7.88}, "thermal_conductivity": {"method": "Calculated by the harmonic theory of Allen and Feldman, in r²SCAN+rVV10 without spin, by our plane-wave PAW DFT code. That relaxed the cell's atoms again at its volume, to 0.003 eV/Å, and found its force constants by perturbation theory, at 500 eV and Γ. They were interpolated to 4×4×4 wavevectors, with the long-ranged forces of the Born charges. A mode's diffusivity sums its couplings to the others by the heat flux, and we gave that sum's delta function a Gaussian's standard deviation of 1.2 meV, which is four spacings of the lower half of the modes. The modes have Bose–Einstein statistics, and the structure is frozen at every temperature. Anharmonicity, the long free paths of sound waves, any electrons' heat and a film's interfaces are left out.", "known_error": "It usually reads low, and it failed its check on films. For about 55 bulk oxide glasses at room temperature, it gave a median 0.8 of the measured value, and 0.65 to 1.1 for eight in ten. About a quarter of those were measured as diffusivities, which we multiplied by our own heat capacities. For 19 oxide and nitride films the median was 0.8 too, but that range was 0.5 to 1.6, and it predicted the changes between one laboratory's films no better than assuming none. In–Zn and In–Ga–Zn oxides read 0.45 to 0.75, and no oxide of Hf or Zr could be checked. Other temperatures are nearly unchecked, and the cold values can be much lower still, as Si₃N₄'s was at 100 K.", "at_300_k_w_per_m_k": 0.707, "along_x_y_and_z_at_300_k_w_per_m_k": [0.703, 0.705, 0.712], "by_temperature_w_per_m_k": {"100 K": 0.356, "150 K": 0.485, "200 K": 0.581, "250 K": 0.652, "300 K": 0.707, "400 K": 0.779, "500 K": 0.821, "600 K": 0.848}}, "dielectric_response": {"method": "Perturbation theory in r²SCAN+rVV10 by our DFT code, on a shifted 2×2×2 mesh, with the ions' part from the harmonic modes at Γ. One soft mode can dominate that part in a cell.", "known_error": "These weren't themselves checked against measurements. In 356 oxide cells both constants were a median 2% above those of a method in VASP, whose static constant erred by about 25% against measured oxides. That one was 1.6 to 1.8 times too high for five of nine films with much La or Zr, and only 0.4 to 0.6 of the four highest measured constants, those of Nb₂O₅, SrTa₂O₆, LaLuO₃ and a bismuth borate.", "electronic_dielectric_constant": 4.34, "static_dielectric_constant": 22.0, "mean_born_charges_e": {"Hf": 5.47, "O": -2.46, "Si": 4.14, "Ta": 6.09}}, "run_times": ["r²SCAN+rVV10 relaxation, perturbation theory with a field and Allen–Feldman sums in our DFT code (98 atoms): 569 s on 16 vCPUs (AMD EPYC)."]}